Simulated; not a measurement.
{"formula": "AuIrS2", "space_group": "R-3m", "property": "orbital make-up of the electronic states", "method": {"name": "r²SCAN, with Löwdin's projections of the states", "program": "our DFT code", "known_error": "In our tests on 61 crystals, our DFT code and VASP agreed within 0.05 eV on a centre and 1 point on a share nine times in ten, but another choice of orbitals often changes a share by 10 to 60% of itself, and typically moves a centre by 0.1 eV, or by 0.3 for an early metal's d and 0.7 for a metal's p."}, "notes": ["Our DFT code projects the states on free atoms' orbitals, made orthogonal by Löwdin's method, and our own script averages over energy, so counts and shares are approximate.", "A shell's centre is the mean energy of the middle 80% of its filled states, over all its element's atoms, and its marks are the means around their 10% and 90% points. Its count includes its share of the bonds, so a formally empty shell has one too.", "Energies are from the valence-band top, and states are counted down to −12 eV, or −17 for S 3p. A shell may have gaps between its marks, so its centre is a mean and needn't be a level. Weight in a distant band can pull a mark far out, and the centre too.", "The shares of the highest filled and the lowest empty state are means over any states that are degenerate with them. Those within 0.3 eV can differ, since a flatter band nearby can outweigh that state.", "The rest of the states lies in shells that aren't named, such as most elements' outer s, or in no orbital, as between the atoms. Most metals' empty p shells aren't projected on, so their neighbours' counts and shares take in part of that weight.", "These states are calculated without spin–orbit coupling, which would split Au 5d and Ir 5d.", "The remaining notes are on the crystal's structure and ground state.", "The gap in r²SCAN is typically 20 to 30% too narrow, by our tests."], "structure": {"cell": {"a": 3.582, "c": 20.759}, "sites": [["Au", "3a", 0, 0, 0], ["Ir", "3b", 0, 0, 0.5], ["S", "6c", 0, 0, 0.1109]], "relaxed_in": "r²SCAN", "starting_structure": "a calculated one from the Open Quantum Materials Database"}, "values": {"filled_shells": {"Au 5d": {"electrons_per_atom": 9.6, "centre_eV": -3.19, "lower_mark_eV": -5.1, "upper_mark_eV": -2.0}, "Ir 5d": {"electrons_per_atom": 7.6, "centre_eV": -2.71, "lower_mark_eV": -6.1, "upper_mark_eV": -0.7}, "S 3p": {"electrons_per_atom": 4.4, "centre_eV": -4.46, "lower_mark_eV": -7.1, "upper_mark_eV": -1.0}}, "shares_within_0.3_eV_of_the_valence_band_top_percent": {"Ir 5d": 47, "S 3p": 44, "Au 5d": 5, "the rest": 3}, "shares_within_0.3_eV_of_the_conduction_band_bottom_percent": {"Ir 5d": 44, "S 3p": 17, "Au 5d": 5, "the rest": 34}, "shares_of_the_highest_filled_state_percent": {"Ir 5d": 49, "S 3p": 44, "Au 5d": 4, "the rest": 3}, "shares_of_the_lowest_empty_state_percent": {"Ir 5d": 47, "S 3p": 13, "Au 5d": 6, "the rest": 34}}, "ground_state": {"method": "r²SCAN", "program": "our DFT code", "energy_above_hull_meV_per_atom": 0, "magnetic_order": "none"}, "run_times": {"this_property": ["Our DFT code, r²SCAN single point with density of states (4 atoms, 8×8×8 k-mesh, 18×18×18 k-mesh for the density of states): 20 s on 4 vCPUs (AMD EPYC)."]}}